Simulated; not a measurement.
{"title": "Selective deposition: HfCp₂Cl₂ [dichlorobis(cyclopentadienyl)hafnium] on a layer of the inhibitor Hacac [acetylacetone (enol)] on bare Cu(111)", "layer": {"each_molecule_binds_by": "Hacac → C₅H₇O₂* + ½ H₂", "molecules_in_the_full_cell": 4, "molecules_per_nm2": 2.7, "note": "The layer is taken as given here, whether or not it would form and last at a process's temperature."}, "notation": "A star marks what is bound to the surface, and an inhibitor's group is written as its formula in square brackets.", "series": [{"series": "Selective deposition: HfCp₂Cl₂ [dichlorobis(cyclopentadienyl)hafnium] on a layer of Hacac [acetylacetone (enol)] on each surface", "what_changes": "the surface"}, {"series": "Selective deposition: each precursor on a layer of Hacac [acetylacetone (enol)] on bare Cu(111)", "what_changes": "the precursor"}, {"series": "Selective deposition: HfCp₂Cl₂ [dichlorobis(cyclopentadienyl)hafnium] on a layer of each inhibitor on bare Cu(111)", "what_changes": "the inhibitor"}], "method": {"slab": "The slab was cut from the bulk crystal, with 4 atomic layers. The lowest 2 are held at the bulk's places. Its pattern was then repeated in a wider cell. Learned potentials proposed the layer's packing. For this record DFT relaxed all but the 54 held atoms of the slab's 164 (Cu₁₀₈C₂₀H₂₈O₈), in a periodic cell of 13.08 by 13.08 Å at 120° (1.48 nm²) that is 30 Å high. Those atoms and that height are the full layer's.", "dft": "Plane-wave PAW DFT, with a cutoff of 540 eV (around which the plane waves fade out), a 2×2 mesh of k-points shifted from Γ by 0.5 and 0.5 of a step, Gaussian smearing of 0.2 eV and a dipole correction. Each gas is one molecule in a box, at the same cutoff. Structures were converged on r²SCAN+rVV10's own forces, to 0.05 eV/Å, or at worst 0.1, unless a doubt says otherwise, by our optimiser, in which a learned potential only chooses the next point. Each energy is then a single point with a search for lower electronic states, magnetic ones included. The values in optB88-vdW and rev-vdW-DF2 are such single points on r²SCAN+rVV10's structures, and not those methods' own minima or saddles.", "search": "The structures were proposed by the potential PET-MAD (PET-MAD-S 1.6, learned from r²SCAN without spin), with D3(BJ) added. For binding, the whole precursor was dropped on the layer from up to 30 starts, and the lowest were briefly annealed with the layer. A reaction's own start counts as bound too, unless the potential's way in to it has a hump that would hinder it. A lower start behind such a hump is noted, or listed as a reaction if it binds by over 1.8 eV. Each search's energies count from the lowest, in DFT, of a few forms of the layer alone, among them any lower one that it had itself made. These reactions were searched, unless a note says otherwise: the sort that is fastest on the clean face and up to two others, at the roomiest places that the layer leaves, and the likeliest of a few sorts of attack on the inhibitor. For each, the precursor was lowered into the layer from up to 30 starts, held with its bonds half made, and annealed. The lowest structures were climbed to saddles, or scanned along those bonds. Where the top was low, the precursor was also drawn back out by stages, to look for a higher point on its way in. DFT then converged the best path's top and its products, but didn't follow the path between them. A saddle has a negative curvature in DFT along the reacting bonds, and may have soft unstable motions besides. Where none was reached, the top is a structure that springs held, without the springs' energy, which can lie above or below the true saddle. Where the way in has a top too, the values are for the one whose free energy at 500 K is estimated to be higher, and each rate takes whichever is higher by its own method and temperature. A second learned potential also annealed some of the best structures, and its structure is used where DFT found that clearly lower. A lower pose or path, or another reaction altogether, may exist.", "states": "All of these are r²SCAN+rVV10's, unless a key names another method. An atom's number is its place in the cell, and a bonded neighbour is any atom within about 1.3 times the sum of the covalent radii, which at a saddle can be a mere contact. Energies count from the surface before the step, with any arriving gas far away. The dipole is the whole cell's, and is positive where its positive end is on top. The room above a site is the mean distance to the inhibitors' nearest heavy atom from points 1.5, 3 and 4.5 Å above it, each counted up to 6 Å. Positions are those of the precursor and the atoms that hold it, with the vacuum along +z.", "rates": "Rates are by transition-state theory, from each named method's energies on r²SCAN+rVV10's structures, with a value for each temperature. The spread is the range of the methods' logarithms. rev-vdW-DF2 and optB88-vdW are close kin, so their agreement shows little. Gases are ideal, with their translation, rigid rotation, symmetry number and spin. Estimated vibrations come from a rule of ours, which turns a gas's rigid motions into soft vibrations and is fitted to calculated ones, so their prefactors are only typical ones. On 919 calculated states, most of them outside that fit, it misses the free energy's thermal part by 12% on average (about 13-fold in a rate at 280 °C), and by far more with bulky ligands, so it's shifted to match a like calculated state where there is one. For a bulky precursor that is bonded or reacting on an insulator's layer, that shift instead comes from fits of ours to how tightly its structure is held, made on about 4,000 calculated states. With each face left out in turn, they miss those states' thermal part by 5% on average (about threefold in a rate at 250 °C). They're less sure in the most crowded states, and at a top that is no saddle. On a conductor's layer the same fits are used, and are less sure, since they were made on insulators. They're corrected there by half of their mean miss on the clean face, for that precursor or else for others. Every site is taken to cover 0.2 nm², to match the calculated one, to ignore its neighbours and to trap each molecule that strikes it while it's empty. Desorption follows from that by detailed balance. “At once” marks a constant over kT/h, about 10¹³ s⁻¹, where this theory fails and no spread is given. A reaction's rate is how fast an unreacted site is converted for good, if that were its only reaction. A product can fall back until its by-product leaves, or until a further step uses it up, which is assumed to take a second. Only the time that a site spends unreacted is counted, so a rate can exceed that step's. The rate includes the wait for a molecule, so it can't exceed the collisions, and methods that all reach that limit may still differ on the barrier. Tunnelling, other conformers and a weakly bound molecule's free gliding are left out, so the spread isn't the whole error. These are single steps on an ideal face, and not rates of growth."}, "known_errors": ["A second check judged r²SCAN+rVV10's mean errors by pass marks that we fixed beforehand. Its measurements are mostly of small molecules, and its desorptions mostly of weakly bound ones, near 200 K. The 55 free-energy barriers to desorption from metals were 22% off, mostly too high, which passes, but is no better than guessing one value for all (rev-vdW-DF2 was 30% off, mostly too low, and misses). Without Au and Ag r²SCAN+rVV10's error is 32%, which would miss. The 31 on bare oxides and graphite were 18% off, which passes (rev-vdW-DF2 was 29% off, and misses). The 20 prefactors of desorption were 1.5 decades off, mostly too high, which only just passes, but is no better than guessing one value for all. The 16 free-energy barriers to a first reaction on metals were 26% off, mostly too low, which misses (rev-vdW-DF2 was 26% off, mostly too low, and misses). The 14 free-energy barriers to a layer's decomposition on metals were 51% off, mostly too high, which misses, and is no better than guessing one value for all (rev-vdW-DF2 was 50% off, and misses). The worst was four times too high, in a perfect layer that left its fragments no free site, and 3 more layers gave no value. The 10 chances that a precursor reacts at a collision were 4.2 decades off, too high in 8, which misses, and is no better than guessing one value for all (rev-vdW-DF2 was 4.0 decades off, too high in 8, and misses). About half of those references are our estimates from the dose that saturates a face, whereas the calculation is for its best site. The 12 chances that H₂ or CH₄ reacts at a collision with a metal were 1.6 decades off, too high in 12, which passes (rev-vdW-DF2 was 1.0 decades off, too high in 10, and passes). The 43 full layers' densities were 27% off, which misses. On metals the outcome was right for 42 of 43 molecules that react on heating, and 18 of 27 that leave whole, which misses. Another 5 of its slowest cases hadn't ended. No rate was checked for a precursor of Mo, Ru or Hf, on a native oxide, or for any precursor on a layer.", "The layer is one packing in a small periodic cell, on an ideal slab, and a missing molecule repeats in every cell. A real layer has a range of gaps, and boundaries and dirt, and can spread aside to make room. A co-reactant can also change it, as by hydrolysing a silane's remaining ligands. So these numbers don't say whether a real film grows. No barrier in a layer has been checked against a measurement.", "Forty cases on layers were searched again, from another seed and with twice the effort. In r²SCAN+rVV10, 76 bound states moved by 0.06 eV on average (5% of the binding), and three were lower by 0.2 to 0.9 eV. 126 reactions' tops moved by 0.15 eV (13% of their mean distance from the gas's level): 12 were lower by 0.2 to 1.3 eV, and 14 higher by 0.2 to 1.0. Both searches share their potentials and their rules for sites, and can miss the same path.", "Outside the rates, energies are electronic ones, extrapolated to no smearing, with no zero-point, thermal or entropy terms and no spin–orbit coupling. They hold for this slab and coverage, and the slab's size wasn't varied for this case.", "These are calculated steps on ideal slabs, and no forecast of whether or where a film grows, even where the methods agree. A rule that we built on such steps called 22 of 50 published cases of selective deposition rightly (44%), where always saying “no selectivity” gets 25."], "on_the_full_layer": {"the_layer_alone": {"room_above_the_roomiest_site_Å": 2.5, "work_function_eV": 3.07, "dipole_e_Å": 1.56}, "binding": {"doubts": ["Some of these results are doubtful; see the notes after them."], "value": {"quantity": "adsorption energy of the whole precursor, which is negative where it binds", "eV": {"r²SCAN+rVV10": -0.84, "optB88-vdW": -1.03, "rev-vdW-DF2": -0.67}, "agreement": "The slab's 3 methods with dispersion agree on the sign, and span 0.36 eV, or 43% of r²SCAN+rVV10's value."}, "held_by": "no bond or hydrogen bond, going by distances", "shortest_distances_Å": {"its C to the face's Cu": 3.04}, "height_of_its_Hf_above_the_undisturbed_layer's_highest_heavy_atom_Å": 1.6, "bader_charge_of_the_bound_molecule_e": -0.04, "notes_on_the_results": {"doubts": ["The search moved inhibitors by up to 4.1 Å across the face, and the energies include that. No barrier to those moves was calculated, so the layer may block more than this shows."]}}, "reactions": [{"sort": "scission of its Hf–Cl bond", "equation": "HfCp₂Cl₂ → Hf(C₅H₅)₂Cl* + Cl*", "outcome": "Its products didn't keep their bonds as DFT relaxed them."}, {"sort": "scission of its Hf–C₅H₅ bond", "equation": "HfCp₂Cl₂ → Hf(C₅H₅)Cl₂* + C₅H₅*", "outcome": "Its products didn't keep their bonds as DFT relaxed them."}, {"sort": "an attack at the O that anchors the inhibitor, with a ligand going to the face's Cu", "equation": "[C₅H₇O₂]* + HfCp₂Cl₂ → Cl* + [C₅H₇O₂]Hf(C₅H₅)₂Cl*", "outcome": "DFT converged a saddle. On the way in between the inhibitors, the potential found no hump that lay above both its own top of the reaction and a level 1.1 eV under the gas.", "doubts": ["Some of these results are doubtful; see the notes after them."], "values": [{"quantity": "energy of the saddle, from the layer and the gas apart", "eV": {"r²SCAN+rVV10": -0.01, "optB88-vdW": -0.12, "rev-vdW-DF2": 0.21}, "agreement": "The slab's 3 methods with dispersion disagree on the sign, and span 0.33 eV."}, {"quantity": "barrier, from the bound precursor to the saddle", "eV": {"r²SCAN+rVV10": 0.83, "optB88-vdW": 0.91, "rev-vdW-DF2": 0.88}, "agreement": "The slab's 3 methods with dispersion span 0.08 eV, or 10% of r²SCAN+rVV10's value."}, {"quantity": "reaction energy with all the products on the surface, from the layer and the gas apart", "eV": {"r²SCAN+rVV10": -1.41, "optB88-vdW": -1.64, "rev-vdW-DF2": -1.36}, "agreement": "The slab's 3 methods with dispersion agree on the sign, and span 0.28 eV, or 20% of r²SCAN+rVV10's value."}], "states": [{"state": "the reaction's top", "energy_eV": -0.01, "lengths_Å": {"Hf165–O125": 2.89, "Hf165–Cl186": 2.44, "Cl186–Cu97": 2.79}, "height_of_its_Hf_above_the_undisturbed_layer's_highest_heavy_atom_Å": 1.4, "bonded_neighbours_Å": {"Cu97": "9 Cu at 2.47 to 2.55", "O125": "C124 1.24", "Cl186": "Hf165 2.44"}, "bader_charges_e": {"Cu97": 0.07, "O125": -1.25, "Hf165": 2.28, "Cl186": -0.66}, "work_function_eV": 3.15, "dipole_e_Å": 1.48}, {"state": "the products on the surface", "energy_eV": -1.41, "lengths_Å": {"Hf165–O125": 2.1, "Hf165–Cl186": 4.52, "Cl186–Cu97": 2.39}, "height_of_its_Hf_above_the_undisturbed_layer's_highest_heavy_atom_Å": 2.6, "bonded_neighbours_Å": {"Cu97": "Cl186 2.39, 9 Cu at 2.48 to 2.58", "O125": "C124 1.28, Hf165 2.10", "Cl186": "Cu102 2.38, Cu97 2.39, Cu98 2.43"}, "bader_charges_e": {"Cu97": 0.12, "O125": -1.26, "Hf165": 2.38, "Cl186": -0.58}, "work_function_eV": 3.7, "dipole_e_Å": 1.03}], "notes_on_the_results": {"doubts": ["Its saddle wasn't followed down to the reactants and the products.", "Its product is a neutral HfC₁₅H₁₇O₂Cl with no bond to the face or the layer, which could desorb. That wasn't calculated, so its rate isn't that of anything's staying, and leaves out any escape before that product falls back."]}}], "not_searched": ["The clean face's reaction HfCp₂Cl₂ → C₁₀H₉Cl₂Hf* + H*, by C–H scission wasn't searched here."], "rates": {"celsius": [150, 250, 350], "gas_pressure_Pa": 10, "log10_collisions_with_a_site_per_second": [4.1, 4.1, 4.0], "the_whole_molecule": {"vibrations": "estimated", "entropy_of_adsorption_J_per_mol_K_at_250_C_and_1_bar": -187, "desorption": {"log10_prefactor_per_second_at_250_C": 17.6, "arrhenius_activation_energy_eV_at_250_C": {"r²SCAN+rVV10": 0.73, "rev-vdW-DF2": 0.55, "optB88-vdW": 0.92}, "log10_rate_constant_per_second": {"r²SCAN+rVV10": [9.0, 10.7, 11.8], "rev-vdW-DF2": [11.0, 12.3, "at once"], "optB88-vdW": [6.7, 8.8, 10.2], "spread": [4.3, 3.5, null]}}, "log10_share_of_sites_taken_if_it_did_not_react": {"r²SCAN+rVV10": [-4.9, -6.6, -7.7], "rev-vdW-DF2": [-6.9, -8.2, -9.1], "optB88-vdW": [-2.6, -4.7, -6.2], "spread": [4.3, 3.5, 2.9]}}, "reactions": [{"equation": "[C₅H₇O₂]* + HfCp₂Cl₂ → Cl* + [C₅H₇O₂]Hf(C₅H₅)₂Cl*, where the inhibitor's group is in square brackets", "vibrations": "estimated", "over_its_transition_state_from_the_bound_molecule": {"log10_prefactor_per_second_at_250_C": 11.8, "arrhenius_activation_energy_eV_at_250_C": {"r²SCAN+rVV10": 0.79, "rev-vdW-DF2": 0.83, "optB88-vdW": 0.86}, "log10_rate_constant_per_second": {"r²SCAN+rVV10": [2.4, 4.2, 5.4], "rev-vdW-DF2": [1.9, 3.8, 5.1], "optB88-vdW": [1.5, 3.5, 4.8], "spread": [0.9, 0.7, 0.6]}}, "log10_reverse_rate_constant_per_second": {"r²SCAN+rVV10": [-3.7, -0.5, 1.6], "rev-vdW-DF2": [-5.6, -2.1, 0.3], "optB88-vdW": [-4.9, -1.5, 0.8], "spread": [1.9, 1.6, 1.3]}, "log10_rate_of_first_reaching_its_product_per_site_per_second": {"r²SCAN+rVV10": [-2.4, -2.4, -2.3], "rev-vdW-DF2": [-5.0, -4.5, -4.0], "optB88-vdW": [-1.0, -1.2, -1.3], "spread": [4.0, 3.3, 2.7]}, "log10_rate_per_site_per_second": {"r²SCAN+rVV10": [-2.4, -2.5, -3.9], "rev-vdW-DF2": [-5.0, -4.5, -4.5], "optB88-vdW": [-1.0, -1.2, -2.2], "spread": [4.0, 3.3, 2.3]}}]}}, "run_times": ["annealing of the layer with the learned potential PET-MAD and D3(BJ), 2 runs (150 to 164 atoms): 570 to 746 s each on 16 vCPUs (AMD EPYC).", "search for the precursor's poses on the layer with the learned potential PET-MAD and D3(BJ), 2 runs (173 to 187 atoms): 957 to 1,443 s each on 16 vCPUs (AMD EPYC, Intel Xeon).", "search for the precursor's reaction in the layer with the learned potential PET-MAD and D3(BJ), 4 runs (173 to 187 atoms): 2,846 to 4,592 s each on 16 vCPUs (AMD EPYC, Intel Xeon).", "r²SCAN+rVV10 relaxation of a molecule in the DFT code, with the learned potential PET-MAD choosing the steps (23 atoms): 36 s on 16 vCPUs (AMD EPYC).", "r²SCAN+rVV10 single point of a molecule in the DFT code, with a search for lower electronic states (23 atoms): 37 s on 16 vCPUs (AMD EPYC).", "r²SCAN+rVV10 relaxation, with the learned potential PET-MAD choosing the steps, 16 runs (150 to 187 atoms): 105 to 1,886 s each on 16 vCPUs (AMD EPYC, Intel Xeon).", "anneals by molecular dynamics, and relaxations with a learned potential, and not DFT, 6 runs (173 to 187 atoms): 143 to 364 s each on one shared H100.", "r²SCAN+rVV10 single point, with a search for lower electronic states, 8 runs (150 to 187 atoms): 1,231 to 6,534 s each on 16 vCPUs (AMD EPYC, Intel Xeon).", "r²SCAN+rVV10 search for a saddle in the DFT code, with the learned potential PET-MAD choosing the steps, 4 runs (173 to 187 atoms): 509 to 1,681 s each on 16 vCPUs (AMD EPYC, Intel Xeon).", "rev-vdW-DF2 single point, with a search for lower electronic states, 7 runs (150 to 187 atoms): 662 to 3,269 s each on 16 vCPUs (AMD EPYC, Intel Xeon).", "optB88-vdW single point, with a search for lower electronic states, 7 runs (150 to 187 atoms): 613 to 2,290 s each on 16 vCPUs (AMD EPYC, Intel Xeon).", "rev-vdW-DF2 single point of a molecule in the DFT code, with a search for lower electronic states (23 atoms): 25 s on 16 vCPUs (AMD EPYC).", "optB88-vdW single point of a molecule in the DFT code, with a search for lower electronic states (23 atoms): 30 s on 16 vCPUs (AMD EPYC).", "a run of the DFT code that needed more memory, 2 runs (187 atoms): 1,588 to 3,155 s each on 16 vCPUs (AMD EPYC, Intel Xeon).", "rev-vdW-DF2 single point, with a search for lower electronic states (187 atoms): 1,368 s on 32 vCPUs (Intel Xeon).", "optB88-vdW single point, with a search for lower electronic states (187 atoms): 728 s on 32 vCPUs (Intel Xeon)."]}